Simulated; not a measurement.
{"step": "RhCp(CO)2* → RhCp(CO)* + CO*", "covered_by": "CO*, 13 in the cell, or 7.3 a nm²", "abbreviations": {"Cp": "cyclopentadienyl, C5H5"}, "face": "Rh(211)", "about": "Part of a network of reactions for the thermal atomic layer deposition of Rh on itself. The slab was cut from the crystal at rev-vdW-DF2's lattice (a = 3.811 Å), and is 8.4 Å thick, with its lowest 50% of atoms held. It has (111) terraces three atoms wide, between (100) steps. In rev-vdW-DF2's tests of this slab with Cl, CO and an adatom, a finer k-mesh than the energies' moved an energy of adsorption by up to 0.02 eV (1.3%), a wider cell (where the site was the same) by 0.006 eV (0.4%), and more held layers by 0.03 eV (1.7%), where the percentages are of those energies' mean size. The clean slab has no moment in rev-vdW-DF2, but r²SCAN+rVV10 has a magnetic state that is 2 meV an atom lower, which isn't used.", "method": "Plane-wave PAW DFT in our DFT code. rev-vdW-DF2 made the structures and vibrations, from starts that learned potentials proposed, and r²SCAN+rVV10, optB88-vdW and RPBE are single points on those structures. optB88-vdW is close kin to rev-vdW-DF2, so their agreement shows little. RPBE has no dispersion, so it binds large fragments too weakly, to the slab and to each other. A star marks what is adsorbed. Energies are electronic, with no zero-point energy unless they say so. PET-MAD ran with D3 dispersion. The slab is Rh120, with its lowest 60 atoms held, in a cell of 1.78 nm² by 25 Å, with a dipole correction. Its k-mesh is 2×2 shifted for structures and 2×2 shifted for energies, which are extrapolated from a Gaussian smearing of 0.2 eV. Each energy had a search for lower electronic states. rev-vdW-DF2's also tested for a magnet, and the other methods have spin only where it found one. In a bond or a structure the slab's atoms are marked (s) and the layer's (l), and z is from the slab's highest atom under the layer alone. Atoms count as bonded within 1.22 times the sum of their covalent radii plus 0.1 Å, and hollows of different stacking aren't told apart. Wavenumbers are with the slab held still, so by the reduced mass the stretch of a bond to one of its atoms is too low, by up to about half where that atom is much the lighter. The layer is held still too, so the stretch of a heavy atom's bond to one of its light atoms can be several times too low. The layer's copies are spectators, and whatever the equation names is added to them. Every structure has that same count, which stay whole on the slab but are arranged anew, and its energy is taken against the layer alone, as its own search arranged it, which needn't be the lowest way. What is added can squeeze the spectators into the rest of a small cell, which can cost more than on a wide face at this coverage. Only a metal atom that is added, bare or in a complex, may bond to spectators, and not if one of its ligands is their like. Any other bond to one counts as another species, and so as another step. Whether such a layer would form, or last at a process's temperature, isn't tested here. Each reactant and product is at its lowest found, in a cell of its own with the whole layer. But RhCp(CO)2* was sought by landing the free molecule, so a lower form may lie behind a barrier. A path may pass through such a form, and the values still count from the given one.", "the_layer_alone_in_rev-vdW-DF2": {"copies_by_their_bonds": {"C to 2 Rh": 9, "C to 3 Rh": 4}}, "search": "The learned potential PET-MAD began 18 scans and 40 guesses with the bonds half made, tried tops in 64 further arrangements of the spectators, and refined the lowest. A further search put DFT's top on the clean face among the spectators. DFT tried only the lowest few paths, and a lower one may exist. Moves between sites, of the spectators too, are taken to be faster than the step.", "known_errors": ["Against 15 barriers of small molecules on Ru, Rh, Ir and NiAl, derived from measurements (three are those of functionals that match molecular beams, one of them RPBE), the mean absolute error was 0.41 eV (46% of the mean size) in rev-vdW-DF2, 0.50 (55%) in r²SCAN+rVV10, 0.35 (39%) in optB88-vdW and 0.16 (18%) in RPBE. On average rev-vdW-DF2 put the 7 from the gas 0.56 eV (77%) too low, the 5 splittings on the surface 0.29 eV (31%) too low and the 3 recombinations 0.28 eV (22%) too high. In rev-vdW-DF2, 29 differences between them of over 0.2 eV (0.87 on average) were 58% off, and 86% had the right sign. So rev-vdW-DF2 missed our pass mark (0.2 eV and 25%, with differences under 50% off and 85% right in sign). RPBE met it. Trends between faces are barely tested. No measured case had a halogen, a precursor or a large ligand, or was on Mo or a silicide.", "In all 26 whole reactions that were checked against tabulated enthalpies (of metal halides, carbonyls and RuO₄), all four methods put the way from the gaseous precursor to the film too far uphill, by a mean 1.6 to 1.9 eV a molecule (47% to 57% of the mean size). Their spread doesn't show this error, and how it's shared among the steps is unknown.", "That check is of clean faces. Among spectators only two values were checked, water's binding among O on Ru and CO's barrier to burning among O on Rh (with 0.44 of a layer, against the measured 0.5), and the mean absolute error was 0.18 eV (20% of the mean size) in rev-vdW-DF2, 0.33 (37%) in r²SCAN+rVV10, 0.18 (21%) in optB88-vdW and 0.27 (30%) in RPBE. These are too few for a pass.", "A lower arrangement may exist. A fragment that is no step's reactant has seldom had such a start.", "Of 161 random states and tops on covered faces, a search twice as long from another seed found one lower by over 0.1 eV for 29 (18%), by 1.12 eV at most, and only a higher one for 25. It found one for 1 of the 2 that had none.", "In 14 random cases with no spin in the narrower cells, VASP's r²SCAN+rVV10 gave the saddles' heights over their two ends within 0.008 eV of this program's on average (1.0% of their mean size), and 0.04 eV at worst."], "outcome": "The top is a saddle that was converged on DFT's forces, with a negative curvature along its mode. DFT relaxations from its two sides gave the structures before and after it. Those could stop at 0.05 eV/Å, so either may be a shelf and no true minimum.", "top_above_the_reactants_eV": {"covered": {"rev-vdW-DF2": 0.14, "r²SCAN+rVV10": 0.16, "optB88-vdW": 0.14, "RPBE": 0.14, "range": "0.02 eV, 14% of their mean size (0.02 eV without RPBE)"}, "clean": {"rev-vdW-DF2": 0.18, "r²SCAN+rVV10": 0.18, "optB88-vdW": 0.16, "RPBE": 0.13}}, "top_above_the_free_molecule_eV": {"covered": {"rev-vdW-DF2": -3.34, "r²SCAN+rVV10": -3.95, "optB88-vdW": -3.27, "RPBE": -0.04, "range": "3.91 eV, 148% of their mean size (0.68 eV without RPBE)", "signs": "agree"}, "clean": {"rev-vdW-DF2": -4.62, "r²SCAN+rVV10": -5.2, "optB88-vdW": -4.48, "RPBE": -2.45}}, "rise_of_the_top_from_the_clean_face_eV": {"rev-vdW-DF2": 1.27, "r²SCAN+rVV10": 1.24, "optB88-vdW": 1.21, "RPBE": 2.41, "range": "1.20 eV, 78% of their mean size (0.06 eV without RPBE)", "signs": "agree"}, "entrance": "PET-MAD pressed the molecule through the layer onto the slab and lifted it off in several ways, and DFT relaxed only the highest point of the lowest one or two, with the height of its centre held and springs that keep its bonds from stretching far, which can raise it. A point whose layer then moved by over 0.8 Å is passed over, so the easiest way in may be lower. It lay 5.3 Å from the slab, and at -0.58 eV against the free molecule in rev-vdW-DF2. So no clear barrier over the gas was seen, but the potential may hide one further in. The layer moved by up to 0.4 Å in that relaxation, so a point further in may lie higher.", "rates": {"about": "By transition-state theory, at kT/h over the highest in free energy of the top and the two sides, with no tunnelling, diffusion or count of equivalent paths. Where two fragments meet, a constant is per site, and is to be multiplied by both coverages. The adsorbate's atoms vibrate harmonically on a rigid slab, with imaginary modes and those under 50 cm⁻¹ raised to that, which understates the entropy of what is loosely bound. They leave out the layer's own vibrations and the entropy of its arrangements. The products apart have no energy here, so no rise to them is counted.", "°C": [200, 300, 400], "forward": {"rev-vdW-DF2_zero_point_change_to_the_top_eV": -0.02, "rev-vdW-DF2_prefactor_over_the_top_at_300_°C_per_s": "9.1e+12", "log10_rate_constant_per_s": {"rev-vdW-DF2": [11.7, 11.9, 12.1], "r²SCAN+rVV10": [11.5, 11.8, 12.0], "optB88-vdW": [11.7, 12.0, 12.1], "RPBE": [11.7, 11.9, 12.1], "range": [0.2, 0.2, 0.1], "range_without_RPBE": [0.2, 0.2, 0.1]}}, "from_the_gas": {"about": "Of an ideal gas that is trapped at every collision, and then either leaves or takes this step, on 15 sites a nm². It assumes a free way to where the path begins, which may be a ready hole in the layer, so the real chance may be orders of magnitude lower.", "collisions_per_site_and_s_at_10_Pa": [5400.0, 4900.0, 4500.0], "log10_chance_per_collision_if_the_way_in_is_free": {"rev-vdW-DF2": [0.0, 0.0, 0.0], "r²SCAN+rVV10": [0.0, 0.0, 0.0], "optB88-vdW": [0.0, 0.0, 0.0], "RPBE": [-6.1, -6.1, -6.1], "range": [6.1, 6.1, 6.1], "range_without_RPBE": [0.0, 0.0, 0.0]}}}, "in_rev-vdW-DF2": {"apart": {"RhCp(CO)2*": "Rh to 5 Rh; C to 1 Rh (×4); C to 2 Rh"}, "along_the_path": {"before": {"eV_against_the_top_on_the_structures_mesh": -0.14, "parting_Rh1–C12_Å": 2.06, "bonded": "Rh to 5 Rh; C to 1 Rh (×4); C to 2 Rh"}, "top": {"eV_against_the_top_on_the_structures_mesh": 0.0, "parting_Rh1–C12_Å": 2.52, "bonded": "Rh to 5 Rh; C to 1 Rh (×4); C to 2 Rh"}, "after": {"eV_against_the_top_on_the_structures_mesh": -0.51, "parting_Rh1–C12_Å": 3.27, "bonded": "Rh to 5 Rh; C to 1 Rh (×4); C to 2 Rh"}}, "at_the_top": {"bonds_to_the_slab_Å": {"Rh1–Rh(s)": [2.57, 2.61, 2.63, 2.68, 2.71], "C6–Rh(s)": [2.21], "C8–Rh(s)": [2.21], "C10–Rh(s)": [2.21], "C12–Rh(s)": [2.02, 2.08], "C14–Rh(s)": [2.08]}, "own_bonds_Å": {"Rh1–C2": 2.24, "Rh1–C4": 2.22, "C2–C4": 1.43, "C4–C6": 1.47, "C6–C8": 1.43, "C2–C10": 1.47, "C8–C10": 1.47, "Rh1–C12": 2.52, "C12–O13": 1.2, "Rh1–C14": 1.98, "C14–O15": 1.17}, "bader_charge_e": -0.21, "bader_charges_e": {"Rh1": 0.27, "C2": -0.07, "C4": -0.07, "C6": -0.08, "C8": -0.08, "C10": -0.09, "C12": 0.7, "O13": -1.08, "C14": 0.84, "O15": -1.07}, "work_function_eV": {"the_layer_alone": 6.81, "with_it": 6.3}, "wavenumbers_cm-1": "222i 63 91 107 119 128 145 159 183 196 211 307 323 329 344 355 370 380 419 572 581 739 771 796 806 820 895 898 941 956 1005 1027 1049 1226 1268 1307 1347 1380 1623 1841 3041 3109 3112 3118 3126", "to_the_nearest_spectators_Å": ["H7–O(l) 2.53", "H9–O(l) 2.56", "H7–O(l) 2.72"], "structure_Å": "Rh1 0.00 0.00 0.64; C2 -0.92 -0.75 2.55; H3 -0.15 -1.35 3.03; C4 -0.96 0.68 2.53; H5 -0.26 1.35 3.04; C6 -2.31 1.08 2.13; H7 -2.74 2.05 2.40; C8 -3.08 -0.11 1.89; H9 -4.16 -0.17 1.94; C10 -2.20 -1.28 2.08; H11 -2.60 -2.24 2.44; C12 0.17 -2.49 0.32; O13 0.96 -2.82 1.17; C14 1.82 0.36 1.33; O15 2.39 0.51 2.34; Rh(s) -0.20 1.12 -1.66; Rh(s) 0.39 -1.57 -1.53; Rh(s) 2.24 0.25 -0.71; Rh(s) -2.41 0.74 -0.04; Rh(s) -1.74 -1.94 0.02; O(l) -2.60 4.57 2.56; O(l) -5.37 -2.37 1.42; O(l) -5.33 2.69 1.89"}}, "doubts": ["Some of these results are doubtful; see the notes after them."], "notes_on_the_results": {"doubts": ["RhCp(CO)2* on the clean face is 0.55 eV higher in rev-vdW-DF2 in the lowest pose found with no bond past the usual limit.", "On PET-MAD 20 of 112 starts of RhCp(CO)2* on the clean face broke up, so it may split as it lands. Its state is only the lowest that stayed whole."]}, "run_times": ["a search for a fragment's layers with the learned potential PET-MAD (192 atoms): 8,826 s on 16 vCPUs (AMD EPYC).", "anneals by molecular dynamics, and relaxations with a learned potential, and not DFT (146 atoms): 90 s on one shared H100.", "relaxations with a learned potential, and not DFT (146 atoms): 2 s on one shared H100.", "rev-vdW-DF2 relaxation of a slab in our DFT code, 4 runs (146 atoms): 480 to 1,630 s each on 16 vCPUs (AMD EPYC, Intel Xeon).", "rev-vdW-DF2 single point on a slab in our DFT code, with a search for lower electronic states, 3 runs (146 to 161 atoms): 99 to 1,503 s each on 16 vCPUs (AMD EPYC, Intel Xeon).", "a search for a fragment's poses with the learned potential PET-MAD (135 atoms): 2,460 s on 16 vCPUs (AMD EPYC).", "a search for a step's saddles with the learned potential PET-MAD, 3 runs (135 to 161 atoms): 1,536 to 2,345 s each on 16 vCPUs (AMD EPYC, Intel Xeon).", "a search for a fragment's poses among spectators with the learned potential PET-MAD (161 atoms): 2,003 s on 16 vCPUs (AMD EPYC).", "rev-vdW-DF2 search for a saddle and its ends in our DFT code, with the learned potential PET-MAD choosing the steps, 3 runs (161 atoms): 1,236 to 8,531 s each on 16 vCPUs (AMD EPYC, Intel Xeon).", "r²SCAN+rVV10 single point on a slab in our DFT code, with a search for lower electronic states, 2 runs (146 to 161 atoms): 263 to 963 s each on 16 vCPUs (AMD EPYC, Intel Xeon).", "optB88-vdW single point on a slab in our DFT code, with a search for lower electronic states, 2 runs (146 to 161 atoms): 233 to 268 s each on 16 vCPUs (Intel Xeon).", "RPBE single point on a slab in our DFT code, with a search for lower electronic states, 2 runs (146 to 161 atoms): 102 to 132 s each on 16 vCPUs (AMD EPYC, Intel Xeon).", "rev-vdW-DF2 force constants of an adsorbate by finite differences in our DFT code, 3 runs (161 atoms): 1,536 to 3,154 s each on 16 vCPUs (AMD EPYC, Intel Xeon)."]}